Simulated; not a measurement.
{"formula": "Tl4SeClF", "space_group": "P2_1/m", "property": "relaxed structure and formation energy", "method": {"name": "r²SCAN+rVV10", "program": "our DFT code"}, "notes": ["A learned potential took the relaxation's first steps, and DFT finished it. No distortion of lower symmetry was looked for, except any that an order of spins or orbitals brings, so the crystal may be unstable against one.", "The values with spin–orbit coupling rest on a further run, with no atom moved. All the others leave it out. In our tests on six compounds, our DFT code and VASP differed by 0.01 eV per atom on average in the coupling's effect on the formation energy.", "The hull is built from a list of measured and predicted phases of these elements, in the same method. Most of those were relaxed by a learned potential and then loosely by DFT, which in a few left the potential's cell as it was.", "Without spin–orbit coupling, which lowers free atoms of Tl, Pb, Bi and Po, the cohesive energy is too high.", "A label such as Tl1 counts that element's sites, in the structure's order.", "Our list of phases has no other structure of this formula, so none was compared.", "Without spin–orbit coupling, the gap in r²SCAN+rVV10 of a halide of Tl or Pb is typically about 10% too narrow.", "With spin–orbit coupling a gap in r²SCAN+rVV10 is usually too narrow, so it needn't be nearer the real one than the gap without."], "values": {"formation_energy_eV_per_atom": -1.016, "energy_above_hull_meV_per_atom": 59, "cohesive_energy_eV_per_atom": 3.06, "band_gap_eV": 1.3, "gap_is_direct": false, "least_direct_gap_eV": 1.71, "density_g_per_cm3": 7.97, "volume_Å3_per_atom": 28.31, "magnetic_order": "none", "formation_energy_with_spin_orbit_eV_per_atom": -0.936, "band_gap_with_spin_orbit_eV": 1.15, "least_direct_gap_with_spin_orbit_eV": 1.58, "dimensions_of_bonding": 3, "is_polar": false, "nearest_neighbours_Å": {"Tl–F": 2.45, "Tl–Se": 2.97, "Tl–Cl": 3.13}, "neighbours": {"Tl1": "1 F at 2.58 Å, 1 Se at 2.97 Å and 1 Cl at 3.13 Å [TlFSeCl, flat, with angles of 79, 88 and 167°]", "Tl2": "1 F at 2.45 Å, 1 Se at 3.09 Å and 3 Cl (1 at 3.44 and 2 at 3.61 Å) [1 more Cl at 4.15 Å]", "Tl3": "1 F at 2.46 Å, 2 Se at 3.17 and 3.22 Å, 1 Tl at 3.26 Å and 2 Cl at 3.27 and 3.39 Å", "Se": "6 Tl at 2.97 to 3.22 Å", "Cl": "8 Tl at 3.13 to 3.61 Å", "F": "4 Tl (1 at 2.45, 2 at 2.46 and 1 at 2.58 Å)"}, "lowest_mixture_of_other_formulas": [{"formula": "Tl5Se2Cl", "space_group": "P4/ncc", "share_of_atoms": 0.571, "formation_energy_eV_per_atom": -0.634, "structure_is_from": "the Materials Project"}, {"formula": "TlF", "space_group": "Pbcm", "share_of_atoms": 0.286, "formation_energy_eV_per_atom": -1.889, "structure_is_from": "the Materials Project"}, {"formula": "TlCl", "space_group": "Pm-3m", "share_of_atoms": 0.143, "formation_energy_eV_per_atom": -1.214, "structure_is_from": "the Materials Project"}], "energy_above_that_mixture_meV_per_atom": 59}, "structure": {"cell": {"a": 6.841, "b": 6.874, "c": 9.002, "beta": 110.56}, "sites": [["Tl", "2e", 0.0877, 0.25, 0.4109], ["Tl", "2e", 0.0916, 0.25, 0.8802], ["Tl", "4f", 0.4393, 0.013, 0.248], ["Se", "2e", 0.7498, 0.25, 0.5471], ["Cl", "2e", 0.7382, 0.25, 0.0744], ["F", "2e", 0.3028, 0.25, 0.7103]], "relaxed_in": "r²SCAN+rVV10", "before_relaxation": {"source": "a calculated one from the Alexandria database", "space_group": "P2_1/m", "cell": {"a": 7.305, "b": 7.174, "c": 8.896, "beta": 108.56}, "sites": [["Tl", "2e", 0.0695, 0.25, 0.4059], ["Tl", "2e", 0.0845, 0.25, 0.8803], ["Tl", "4f", 0.4581, 0.0104, 0.2549], ["Se", "2e", 0.7599, 0.25, 0.5646], ["Cl", "2e", 0.7504, 0.25, 0.0572], ["F", "2e", 0.3007, 0.25, 0.7011]]}}, "notes_on_the_results": {"notes": ["Through its 1 Se, 1 Cl and 1 F, Tl1 shares edges with 3 Tl, and corners with 9 Tl (Tl–F/Cl/Se–Tl 78 to 141°). Through its 1 Se, 3 Cl and 1 F, Tl2 shares edges with 7 Tl, and corners with 15 Tl (Tl–Cl/Se–Tl 65 to 151°). Through its 2 Se, 2 Cl and 1 F, Tl3 shares a face with 1 Tl, edges with 6 Tl, and corners with 12 Tl (Tl–Cl/F/Se–Tl 65 to 151°).", "The formation energy is relative to hcp Tl, trigonal Se, Cl₂ molecules and F₂ molecules.", "No moments survive from a start with parallel spins.", "The band gap is indirect, from a point near k = (0.5, 0.3, 0) to a point near k = (0.21, 0, 0.25). The least direct gap lies at a point near k = (0.33, 0.35, −0.27). Here k is in the reciprocal axes of the conventional cell."], "on_the_method": {"known_error": "On compounds with a large volume per atom in our tests, it missed measured formation enthalpies by 0.06 eV per atom and volumes by 1.7% on average. Its competing phases and elements may have used any of our builds. Put on one zero, their energies agreed within 0.13 meV per atom in nine of ten, but about one magnetic run in fifty ended in another state."}}, "run_times": {"relaxation_and_ground_state": ["The learned potential PET-MAD, first guess at the structure, which DFT may not use (14 atoms): 12 s on 4 vCPUs (AMD EPYC).", "Our DFT code, r²SCAN+rVV10 single point, 2 runs (14 atoms): 19 s (3×3×3 k-mesh) and 23 s (24 k-points, spin-polarised) on 4 vCPUs (Intel Xeon).", "Our DFT code, r²SCAN+rVV10 relaxation, 2 runs (14 atoms): 6 s (96 k-points, 2 steps) and 29 s (24 k-points, 14 steps) on 16 vCPUs.", "Our DFT code, r²SCAN+rVV10 single point with band energies, 4 runs (14 atoms, 24 k-points): from 5 s (bands at 34 k-points) to 23 s (bands at 86 k-points) on 16 vCPUs, summing to 67 s.", "Our DFT code, r²SCAN+rVV10 single point with band energies (14 atoms, 24 k-points, bands at 17 k-points): 24 s on 4 vCPUs (Intel Xeon).", "Our DFT code, r²SCAN+rVV10+SOC single point with band energies, 2 runs (14 atoms, 3×3×3 k-mesh): 10 s (with a search for the band edges over many further k-points) and 26 s (bands at 15 k-points) on 16 vCPUs.", "Together these used 42 vCPU-minutes."]}}